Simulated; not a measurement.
{"material": "Au(001) on Ti-ended Ti₃SiC₂(0001) (312 MAX structure)", "family": "metal films on conducting carbides and nitrides", "design": {"metal": "Au(001)", "substrate": "Ti3SiC2(0001):Ti"}, "interface": "Au(001) on Ti-ended Ti₃SiC₂(0001) (312 MAX structure)", "metal_structure": "fcc", "model": "A clean film on a clean face, at 0 K. It is strained to a common cell with at least six of its atoms to a layer, and never to a smaller one or a multiple of that, even where the two lattices match, so it usually meets the face at many different sites. The work of adhesion is the work to part them, or twice the metal's surface energy if that is less. The contact angle follows from it by the Young–Dupré equation.", "method": "r²SCAN+rVV10 with PAW at 450 eV, in the DFT code. The learned potential PET-MAD searched for the face's reconstruction and the film's placing, and DFT relaxed the lowest that it found, with the ceramic's lower half held and the film's outer layers rigid. There is no dipole correction. Each material's crystal and surface energy, and an insulator's band edges, were calculated once beforehand, and aren't among this design's timed runs.", "check_against_measurements": {"summary": "The work of adhesion was compared with published wetting, mostly read at second hand (Samsonov 1980, Xiao 1996, Nicholas 1998, Frage 2002, and others). Nearly all is of liquid drops, whose works were divided by 0.78, the median ratio of the liquids' measured tensions to the calculated surface energies. Only six pairs on these crystals were scored, too few for a verdict. Changes between Ag, Cu, Co and Ni on TiN were 0.89 J/m² off, against 1.68 for predicting none. The one change of substrate was 2.7 J/m² off, against a single doubtful angle for Co on ZrN, so the least change is supported only for a change of metal. On TiN and TiC, Ag, Cu, Co and Sn came out 0.5 to 1.2 J/m² too high. Pairs that reacted in the laboratory or were disputed were left out, though some are allowed here, such as Co on TiC. The angle was not scored, and the height is unchecked. Those six are all on the rock salt structure. Two that were found later, Cu on Mo₂C and Ag on Ti₂SnC, were missed by 0.1 and 0.2 J/m². The second was calculated to wet fully, so its value is just twice silver's surface energy. The other structures are unchecked, as are films of Sb, Bi and compounds.", "properties": {"work of adhesion": {"bar": "missed, with an error in a change of 1.30 J/m² where at most 0.45 was allowed, on 4 independent changes where 8 were needed", "least_change_taken_as_resolved": "1.5 J/m²"}}}, "warnings": ["This face's ending names its highest atoms, or an ionic crystal's highest cation, which needn't make up its whole outer plane."], "caution": "Some of these results are doubtful; see the notes after them.", "work_of_adhesion_J_per_m2": 2.79, "work_to_part_J_per_m2": 4.25, "work_to_part_before_sides_relax_J_per_m2": 4.75, "work_to_part_by_PET_MAD_J_per_m2": 3.88, "given_back_as_sides_relax_J_per_m2": {"film": 0.47, "ceramic": 0.03}, "contact_angle_degrees": 0, "metal_surface_energy_J_per_m2": 1.39, "ceramic_surface_energy_mean_of_both_faces_J_per_m2": 3.21, "first_layer_above_highest_ceramic_atom_angstrom": 2.09, "first_layer_to_nearest_ceramic_atom": {"Au–Ti": {"least_angstrom": 2.67, "mean_angstrom": 2.71, "film_atoms": 11, "film_atoms_near_the_least": 11, "near_means_within_angstrom": 0.35}, "Au–C": {"least_angstrom": 3.54, "mean_angstrom": 3.6, "film_atoms": 11, "film_atoms_near_the_least": 11, "near_means_within_angstrom": 0.35}, "Au–Si": {"least_angstrom": 8.85, "mean_angstrom": 8.92, "film_atoms": 11, "film_atoms_near_the_least": 11, "near_means_within_angstrom": 0.35}}, "in_the_top_angstrom_of_a_cell_of_the_bare_face": "1 Ti", "area_angstrom2": 97.4, "film_principal_strains": [0.0559, -0.0024], "angle_as_laid_between_film_shortest_in_plane_bond_and_face_shortest_repeat_degrees": 13.9, "k_mesh": [3, 3, 1], "crystals": ["Ti₃SiC₂ is indexed in P63/mmc, with a = 3.062 Å, c = 17.650 Å, as DFT relaxed it. It started from the Crystallography Open Database's entry 9009647, which PET-MAD relaxed first."], "structure_relaxed_by_PET_MAD": {"cell_angstrom": [[4.592, 7.954, 0.0], [-10.715, 2.651, 0.0], [0.0, 0.0, 35.36]], "elements": ["Ti", "Ti", "Ti", "Ti", "Ti", "Ti", "Ti", "Ti", "Ti", "Ti", "Ti", "Ti", "C", "C", "C", "C", "C", "C", "C", "C", "C", "C", "C", "C", "Ti", "Ti", "Ti", "Ti", "Ti", "Ti", "Ti", "Ti", "Ti", "Ti", "Ti", "Ti", "C", "C", "C", "C", "C", "C", "C", "C", "C", "C", "C", "C", "Ti", "Ti", "Ti", "Ti", "Ti", "Ti", "Ti", "Ti", "Ti", "Ti", "Ti", "Ti", "Si", "Si", "Si", "Si", "Si", "Si", "Si", "Si", "Si", "Si", "Si", "Si", "Ti", "Ti", "Ti", "Ti", "Ti", "Ti", "Ti", "Ti", "Ti", "Ti", "Ti", "Ti", "C", "C", "C", "C", "C", "C", "C", "C", "C", "C", "C", "C", "Ti", "Ti", "Ti", "Ti", "Ti", "Ti", "Ti", "Ti", "Ti", "Ti", "Ti", "Ti", "C", "C", "C", "C", "C", "C", "C", "C", "C", "C", "C", "C", "Ti", "Ti", "Ti", "Ti", "Ti", "Ti", "Ti", "Ti", "Ti", "Ti", "Ti", "Ti", "Si", "Si", "Si", "Si", "Si", "Si", "Si", "Si", "Si", "Si", "Si", "Si", "Au", "Au", "Au", "Au", "Au", "Au", "Au", "Au", "Au", "Au", "Au", "Au", "Au", "Au", "Au", "Au", "Au", "Au", "Au", "Au", "Au", "Au", "Au", "Au", "Au", "Au", "Au", "Au", "Au", "Au", "Au", "Au", "Au", "Au", "Au", "Au", "Au", "Au", "Au", "Au", "Au", "Au", "Au", "Au"], "positions_angstrom": [[-7.667, 6.192, 21.293], [-4.582, 6.197, 21.287], [-1.545, 6.161, 21.248], [-9.194, 3.526, 21.296], [-6.128, 3.555, 21.255], [-3.071, 3.527, 21.284], [-0.018, 3.507, 21.286], [-6.13, 8.819, 21.322], [-3.087, 8.862, 21.233], [0.003, 8.865, 21.237], [-1.548, 0.849, 21.317], [1.494, 6.181, 21.296], [-6.128, 7.07, 20.208], [-3.067, 7.071, 20.179], [-0.015, 7.068, 20.185], [-7.67, 4.427, 20.193], [-4.591, 4.428, 20.187], [-1.542, 4.411, 20.19], [1.511, 4.41, 20.203], [-4.606, 9.714, 20.2], [-6.132, 1.783, 20.17], [-3.067, 1.755, 20.197], [-0.02, 1.741, 20.212], [3.051, 7.048, 20.224], [-4.604, 7.95, 18.881], [-1.538, 7.955, 18.88], [1.523, 7.943, 18.885], [-6.13, 5.308, 18.882], [-3.07, 5.302, 18.873], [-0.008, 5.297, 18.878], [-7.665, 7.949, 18.894], [-7.663, 2.657, 18.874], [-4.599, 2.655, 18.871], [-1.542, 2.64, 18.884], [-9.198, 5.296, 18.887], [-6.136, 10.593, 18.894], [-7.665, 6.183, 17.602], [-4.601, 6.185, 17.593], [-1.538, 6.182, 17.59], [-9.198, 3.531, 17.601], [-6.131, 3.537, 17.592], [-3.066, 3.531, 17.593], [-0.01, 3.527, 17.6], [-6.134, 8.832, 17.603], [-3.072, 8.837, 17.591], [-0.005, 8.835, 17.592], [-1.538, 0.876, 17.603], [1.523, 6.179, 17.6], [-6.134, 7.07, 16.489], [-3.069, 7.071, 16.483], [-0.006, 7.068, 16.486], [-7.665, 4.419, 16.488], [-4.599, 4.419, 16.483], [-1.536, 4.415, 16.484], [1.522, 4.414, 16.49], [-4.604, 9.721, 16.489], [-6.13, 1.768, 16.485], [-3.066, 1.763, 16.487], [-0.009, 1.763, 16.491], [3.053, 7.066, 16.492], [-4.603, 7.954, 14.456], [-1.532, 7.955, 14.454], [1.531, 7.95, 14.456], [-6.131, 5.306, 14.456], [-3.065, 5.302, 14.454], [0.002, 5.3, 14.455], [3.054, 5.302, 14.457], [-7.664, 2.652, 14.456], [-4.593, 2.647, 14.454], [-1.532, 2.646, 14.455], [1.523, 2.649, 14.456], [-0.008, -0.001, 14.456], [-6.123, 7.07, 12.421], [-3.062, 7.07, 12.421], [0.0, 7.07, 12.421], [-7.654, 4.419, 12.421], [-4.592, 4.419, 12.421], [-1.531, 4.419, 12.421], [1.531, 4.419, 12.421], [-4.592, 9.722, 12.421], [-6.123, 1.768, 12.421], [-3.062, 1.768, 12.421], [0.0, 1.768, 12.421], [3.062, 7.07, 12.421], [-7.654, 6.186, 11.312], [-4.592, 6.186, 11.312], [-1.531, 6.186, 11.312], [-9.185, 3.535, 11.312], [-6.123, 3.535, 11.312], [-3.062, 3.535, 11.312], [-0.0, 3.535, 11.312], [-6.123, 8.838, 11.312], [-3.062, 8.838, 11.312], [-0.0, 8.838, 11.312], [-1.531, 0.884, 11.312], [1.531, 6.186, 11.312], [-4.592, 7.954, 10.032], [-1.531, 7.954, 10.032], [1.531, 7.954, 10.032], [-6.123, 5.303, 10.032], [-3.061, 5.303, 10.032], [0.0, 5.303, 10.032], [-7.654, 7.954, 10.032], [-7.654, 2.651, 10.032], [-4.592, 2.651, 10.032], [-1.531, 2.651, 10.032], [-9.184, 5.303, 10.032], [-10.715, 2.651, 10.032], [-6.123, 7.07, 8.748], [-3.062, 7.07, 8.748], [-0.0, 7.07, 8.748], [-7.654, 4.419, 8.748], [-4.592, 4.419, 8.748], [-1.531, 4.419, 8.748], [1.531, 4.419, 8.748], [-4.592, 9.721, 8.748], [-6.123, 1.767, 8.748], [-3.062, 1.767, 8.748], [-0.0, 1.767, 8.748], [3.062, 7.07, 8.748], [-7.654, 6.186, 7.644], [-4.593, 6.186, 7.644], [-1.531, 6.186, 7.644], [-9.185, 3.535, 7.644], [-6.123, 3.535, 7.644], [-3.062, 3.535, 7.644], [-0.0, 3.535, 7.644], [-6.123, 8.838, 7.644], [-3.062, 8.838, 7.644], [-0.0, 8.838, 7.644], [-1.531, 0.884, 7.644], [1.53, 6.186, 7.644], [-4.594, 7.952, 5.5], [-1.532, 7.952, 5.5], [1.529, 7.952, 5.5], [-6.125, 5.301, 5.5], [-3.063, 5.301, 5.5], [-0.002, 5.301, 5.5], [3.06, 5.301, 5.5], [-7.655, 2.65, 5.5], [-4.594, 2.65, 5.5], [-1.532, 2.65, 5.5], [1.529, 2.65, 5.5], [4.591, 7.952, 5.5], [-6.073, 10.539, 23.467], [3.011, 10.473, 23.433], [1.206, 7.912, 23.442], [-2.95, 10.579, 23.357], [-4.594, 13.237, 23.394], [-6.25, 15.844, 23.361], [-0.077, 10.619, 23.37], [-1.518, 13.403, 23.425], [-7.743, 8.021, 23.454], [1.588, 13.233, 23.394], [-4.321, 7.943, 23.452], [-5.986, 8.216, 25.733], [-7.924, 10.383, 25.744], [0.526, 5.943, 25.85], [-1.65, 8.014, 25.74], [-3.807, 10.088, 25.848], [-5.84, 12.373, 25.758], [0.729, 9.825, 25.816], [-1.465, 11.898, 25.732], [-3.504, 14.213, 25.777], [2.861, 11.989, 25.754], [0.644, 14.061, 25.806], [-5.866, 10.278, 27.81], [2.762, 9.796, 27.81], [0.535, 7.868, 27.81], [-1.552, 10.037, 27.81], [-3.64, 12.206, 27.81], [-5.727, 14.376, 27.81], [0.674, 11.965, 27.81], [-1.413, 14.135, 27.81], [-8.093, 8.35, 27.81], [2.901, 13.894, 27.81], [-3.779, 8.109, 27.81], [-5.936, 8.229, 29.86], [-8.023, 10.399, 29.86], [0.466, 5.819, 29.86], [-1.622, 7.988, 29.86], [-3.709, 10.158, 29.86], [-5.796, 12.327, 29.86], [0.605, 9.917, 29.86], [-1.482, 12.086, 29.86], [-3.57, 14.255, 29.86], [2.832, 11.845, 29.86], [0.744, 14.014, 29.86]]}, "structure_relaxed_by_DFT": {"cell_angstrom": [[4.592, 7.954, 0.0], [-10.715, 2.651, 0.0], [0.0, 0.0, 35.36]], "elements": ["Ti", "Ti", "Ti", "Ti", "Ti", "Ti", "Ti", "Ti", "Ti", "Ti", "Ti", "Ti", "C", "C", "C", "C", "C", "C", "C", "C", "C", "C", "C", "C", "Ti", "Ti", "Ti", "Ti", "Ti", "Ti", "Ti", "Ti", "Ti", "Ti", "Ti", "Ti", "C", "C", "C", "C", "C", "C", "C", "C", "C", "C", "C", "C", "Ti", "Ti", "Ti", "Ti", "Ti", "Ti", "Ti", "Ti", "Ti", "Ti", "Ti", "Ti", "Si", "Si", "Si", "Si", "Si", "Si", "Si", "Si", "Si", "Si", "Si", "Si", "Ti", "Ti", "Ti", "Ti", "Ti", "Ti", "Ti", "Ti", "Ti", "Ti", "Ti", "Ti", "C", "C", "C", "C", "C", "C", "C", "C", "C", "C", "C", "C", "Ti", "Ti", "Ti", "Ti", "Ti", "Ti", "Ti", "Ti", "Ti", "Ti", "Ti", "Ti", "C", "C", "C", "C", "C", "C", "C", "C", "C", "C", "C", "C", "Ti", "Ti", "Ti", "Ti", "Ti", "Ti", "Ti", "Ti", "Ti", "Ti", "Ti", "Ti", "Si", "Si", "Si", "Si", "Si", "Si", "Si", "Si", "Si", "Si", "Si", "Si", "Au", "Au", "Au", "Au", "Au", "Au", "Au", "Au", "Au", "Au", "Au", "Au", "Au", "Au", "Au", "Au", "Au", "Au", "Au", "Au", "Au", "Au", "Au", "Au", "Au", "Au", "Au", "Au", "Au", "Au", "Au", "Au", "Au", "Au", "Au", "Au", "Au", "Au", "Au", "Au", "Au", "Au", "Au", "Au"], "positions_angstrom": [[-7.667, 6.197, 21.253], [-4.575, 6.2, 21.243], [-1.544, 6.161, 21.224], [-9.189, 3.534, 21.257], [-6.122, 3.565, 21.218], [-3.067, 3.529, 21.248], [-0.016, 3.509, 21.251], [-6.127, 8.821, 21.287], [-3.081, 8.869, 21.224], [0.007, 8.867, 21.229], [-1.537, 0.85, 21.281], [1.497, 6.182, 21.256], [-6.126, 7.076, 20.179], [-3.058, 7.083, 20.158], [-0.017, 7.077, 20.167], [-7.668, 4.433, 20.164], [-4.586, 4.432, 20.158], [-1.539, 4.421, 20.159], [1.511, 4.415, 20.172], [-4.594, 9.715, 20.175], [-6.127, 1.783, 20.158], [-3.07, 1.754, 20.173], [-0.02, 1.746, 20.179], [3.057, 7.053, 20.194], [-4.601, 7.956, 18.866], [-1.536, 7.96, 18.862], [1.527, 7.946, 18.87], [-6.128, 5.314, 18.863], [-3.067, 5.304, 18.858], [-0.005, 5.298, 18.864], [-7.661, 7.953, 18.877], [-7.662, 2.662, 18.858], [-4.596, 2.659, 18.856], [-1.537, 2.64, 18.869], [-9.197, 5.301, 18.871], [-6.134, 10.597, 18.878], [-7.662, 6.188, 17.602], [-4.598, 6.19, 17.595], [-1.535, 6.188, 17.592], [-9.194, 3.534, 17.602], [-6.128, 3.54, 17.594], [-3.065, 3.534, 17.596], [-0.008, 3.532, 17.599], [-6.13, 8.837, 17.604], [-3.067, 8.842, 17.593], [-0.003, 8.838, 17.595], [-1.537, 0.879, 17.604], [1.525, 6.184, 17.602], [-6.13, 7.071, 16.494], [-3.067, 7.073, 16.49], [-0.003, 7.07, 16.492], [-7.661, 4.42, 16.495], [-4.597, 4.422, 16.489], [-1.536, 4.417, 16.493], [1.524, 4.418, 16.495], [-4.6, 9.722, 16.493], [-6.127, 1.769, 16.49], [-3.064, 1.766, 16.493], [-0.006, 1.764, 16.497], [3.057, 7.066, 16.498], [-4.598, 7.962, 14.453], [-1.532, 7.95, 14.452], [1.536, 7.956, 14.454], [-6.133, 5.301, 14.453], [-3.056, 5.305, 14.452], [-0.008, 5.303, 14.453], [3.066, 5.3, 14.454], [-7.651, 2.652, 14.453], [-4.593, 2.656, 14.452], [-1.53, 2.648, 14.452], [1.532, 2.656, 14.454], [-0.009, -0.005, 14.454], [-6.123, 7.07, 12.421], [-3.062, 7.07, 12.421], [0.0, 7.07, 12.421], [-7.654, 4.419, 12.421], [-4.592, 4.419, 12.421], [-1.531, 4.419, 12.421], [1.531, 4.419, 12.421], [-4.592, 9.722, 12.421], [-6.123, 1.768, 12.421], [-3.062, 1.768, 12.421], [0.0, 1.768, 12.421], [3.062, 7.07, 12.421], [-7.654, 6.186, 11.312], [-4.592, 6.186, 11.312], [-1.531, 6.186, 11.312], [-9.185, 3.535, 11.312], [-6.123, 3.535, 11.312], [-3.062, 3.535, 11.312], [-0.0, 3.535, 11.312], [-6.123, 8.838, 11.312], [-3.062, 8.838, 11.312], [-0.0, 8.838, 11.312], [-1.531, 0.884, 11.312], [1.531, 6.186, 11.312], [-4.592, 7.954, 10.032], [-1.531, 7.954, 10.032], [1.531, 7.954, 10.032], [-6.123, 5.303, 10.032], [-3.061, 5.303, 10.032], [0.0, 5.303, 10.032], [-7.654, 7.954, 10.032], [-7.654, 2.651, 10.032], [-4.592, 2.651, 10.032], [-1.531, 2.651, 10.032], [-9.184, 5.303, 10.032], [-10.715, 2.651, 10.032], [-6.123, 7.07, 8.748], [-3.062, 7.07, 8.748], [0.0, 7.07, 8.748], [-7.654, 4.419, 8.748], [-4.592, 4.419, 8.748], [-1.531, 4.419, 8.748], [1.531, 4.419, 8.748], [-4.592, 9.721, 8.748], [-6.123, 1.767, 8.748], [-3.062, 1.767, 8.748], [0.0, 1.767, 8.748], [3.062, 7.07, 8.748], [-7.654, 6.186, 7.644], [-4.593, 6.186, 7.644], [-1.531, 6.186, 7.644], [-9.185, 3.535, 7.644], [-6.123, 3.535, 7.644], [-3.062, 3.535, 7.644], [-0.0, 3.535, 7.644], [-6.123, 8.838, 7.644], [-3.062, 8.838, 7.644], [-0.0, 8.838, 7.644], [-1.531, 0.884, 7.644], [1.53, 6.186, 7.644], [-4.594, 7.952, 5.5], [-1.532, 7.952, 5.5], [1.529, 7.952, 5.5], [-6.125, 5.301, 5.5], [-3.063, 5.301, 5.5], [-0.002, 5.301, 5.5], [3.06, 5.301, 5.5], [-7.655, 2.65, 5.5], [-4.594, 2.65, 5.5], [-1.532, 2.65, 5.5], [1.529, 2.65, 5.5], [4.591, 7.952, 5.5], [-6.045, 10.538, 23.44], [3.015, 10.456, 23.398], [1.194, 7.905, 23.424], [-2.936, 10.603, 23.298], [-4.594, 13.24, 23.344], [-6.246, 15.836, 23.302], [-0.076, 10.629, 23.314], [-1.511, 13.452, 23.39], [-7.746, 8.036, 23.427], [1.599, 13.226, 23.336], [-4.282, 7.934, 23.433], [-5.985, 8.219, 25.662], [-7.904, 10.376, 25.67], [0.545, 5.916, 25.774], [-1.641, 7.997, 25.603], [-3.806, 10.086, 25.76], [-5.839, 12.376, 25.685], [0.742, 9.814, 25.729], [-1.461, 11.9, 25.652], [-3.505, 14.217, 25.696], [2.848, 11.991, 25.667], [0.642, 14.061, 25.727], [-5.857, 10.275, 27.66], [2.771, 9.793, 27.66], [0.544, 7.864, 27.66], [-1.543, 10.034, 27.66], [-3.63, 12.203, 27.66], [-5.718, 14.372, 27.66], [0.684, 11.962, 27.66], [-1.404, 14.131, 27.66], [-8.083, 8.346, 27.66], [2.91, 13.89, 27.66], [-3.769, 8.105, 27.66], [-5.926, 8.226, 29.71], [-8.014, 10.395, 29.71], [0.475, 5.816, 29.71], [-1.612, 7.985, 29.71], [-3.7, 10.154, 29.71], [-5.787, 12.324, 29.71], [0.614, 9.913, 29.71], [-1.473, 12.082, 29.71], [-3.561, 14.252, 29.71], [2.841, 11.841, 29.71], [0.753, 14.011, 29.71]]}, "work_of_adhesion_is_capped": "The calculated work to part is larger than the metal's own work of cohesion, so the work of adhesion is the latter. The work to part is the interface's, and a margin of under about 0.1 J/m² doesn't settle which would break first.", "notes_on_the_results": {"known_limit": "The work to part is the strained film's, while the metal's surface energy is the unstrained one. The contact angle, the cap on the work of adhesion and any interface energy therefore mix the two, and may be biased where the strain changes the film's area by over 5%, as it does in this cell. The size of that bias wasn't calculated. ", "warnings": ["The first layer's atoms have moved sideways against one another by 1.0 Å in rms, so that layer has turned or rearranged under the rest of the film, and the results are for that structure. In PET-MAD this placing takes 3.88 J/m² to part, against a median of 3.88 for all 16."]}, "run_times": ["search of a film's placings with PET-MAD (188 atoms): 255 s on 16 vCPUs (AMD EPYC).", "r²SCAN+rVV10 relaxation of a slab, 6 runs (44 to 188 atoms): 77 to 1,667 s each on 16 vCPUs (AMD EPYC, Intel Xeon)."]}